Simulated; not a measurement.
{"film": "amorphous InGaZnO₄ of low density (4.75 g/cm³)", "defect": "one added H", "method": "Plane-wave PAW DFT in VASP 6.6.1, with the potentials In_d, Ga_d_GW, Zn, O and H, at 450 eV, in a periodic amorphous cell of about 72 metal atoms, made self-consistent at the one k-point (¼, ¼, ¼). Each run begins with a rough one in PBEsol, which in a charged cell gives a BRMIX warning, as it starts from neutral atoms. Every run is a single point at a structure that r²SCAN relaxed in our DFT code, in a cell that a learned potential had quenched. A defect's structure is a minimum from a search about one site. It needn't be the lowest there, nor its charge the stable one. The cell has one defect for about 100 O, and a uniform background cancels any charge. Its O are matched to the perfect film's by the least movement, which also names any vacant site, and a distance from the defect is from the nearest of that site and its H. r²SCAN and LAK are meta-GGAs, and HSE06 is a screened hybrid. A shift is a core electron's binding energy, as XPS sees it, less its element's mean in the perfect cell. An initial-state shift has no hole, and is that of the depth of r²SCAN's 1s level, for the metals too. A shift with the hole comes from the cost in total energy of taking an electron from one atom's O 1s, In 3d, Ga 2p or Zn 2p shell and out of the cell, while the valence electrons relax, without spin, and the atoms and the other core electrons are held. That cost less the 1s level's depth is set against its mean over eight O, or two atoms of that metal, drawn at random from the perfect cell, and the difference is added to the initial-state shift. A defect's cell is aligned with the perfect one on the levels of the half of the atoms that lie furthest from the defect. The atoms described are any hydroxyl's O, the nearest metal to any H on metal and, where electrons are trapped, the nearby metal or pair of metals whose spheres gain most s electrons in r²SCAN. Beside an H, those must also match the metals that hold the electrons in our DFT code. If that leaves no O or no metal, the most changed one is added, which is that within 4 Å whose 1s level the defect moves most, up or down. In, Ga and Zn count as bonded to O within 2.65, 2.35 and 2.5 Å, and to H within 2.45, 2.2 and 2.25, and H to O within 1.3.", "film's_making": "The film is modelled by 8 cubic, periodic and stoichiometric cells of 168 atoms, with no surface and no hydrogen of their own. A learned potential cooled each from a melt, at 10 K/ps from 1,900 to 700 K, in a swollen box that it then released, which left it less dense, with wider voids. r²SCAN relaxed the cells to zero pressure, though a cube keeps a shear stress of about 1 GPa, and aged them: it put a vacancy (neutral, and +2) or a proton at each O, or a hydride beside each metal atom, relaxed, undid that and relaxed again, and kept any form that was over 0.04 eV lower with no O–O or metal–metal bond. A wider search can still find lower ones. A sputtered or ALD film isn't made so, and its structure may differ.", "known_errors": "An initial-state shift can have the wrong sign beside a defect: in our first 450 or so defects, r²SCAN's hole added 0.4 to 1.0 eV at a hydroxyl, and took 0.3 to 1.0 eV from a metal with trapped electrons, 0.2 ± 0.1 from a hydride's metal and 0.1 ± 0.2 from an O beside a vacancy. Beside a charged defect that was alone, with no free carriers, the shifts would be roughly 0.2 eV higher for each positive charge and lower for each negative one, which can be 100% of them, and that isn't added. The few drawn atoms leave the zero of the shifts with a hole unsure by about 0.04 eV, or 8% of a shift of 0.5 eV. In five defects' cells, a cutoff of 600 eV or four k-points moved r²SCAN's shifts by at most 0.01 eV, or 2% of their mean size. Between gases, such shifts were within about 5% of those of PySCF with all electrons, though each metal had only two or three gases. No larger cell was tried, and no second code has repeated a film.", "lab_check": "Against hydroxyls' measured O 1s shifts in eight crystalline hydroxides and oxyhydroxides, r²SCAN's were 14% (0.16 eV) off on average, mostly too small, which passes our bar of 25%. LAK's and HSE06's were 12% off. In amorphous InGaZnO₄, ZnGa₂O₄ and ZnAl₂O₄, seven separations of O 1s from a metal's line, less the same in that metal's own oxide, were 92% (0.23 eV) off in r²SCAN, which misses that bar, though the sources themselves scatter by 0.1 to 0.3 eV. The shifts of metal–metal bonds in GaSe and InSe had the right sign and were 33% too small, but are too few for a test. No shift at a vacancy or a hydride was checked.", "series": "XPS shifts: added H atoms in amorphous InGaZnO₄ of low density (4.75 g/cm³)", "cell": {"name": "cell 2, site 110", "atoms_with_no_defect": "In24 Ga24 Zn24 O96", "side_Å": 13.91, "film's_density_g/cm³": 4.75}, "charge": "+1", "hydrogen_is": "a hydroxyl", "atoms_within_4_Å_of_the_defect_or_described_below,_by_their_numbers_in_this_cell,_xyz_in_Å": "H 168: 0.00 0.00 0.00; O 126: 0.73 0.39 0.52; O 148: -1.49 -0.54 -1.23; In 3: 2.20 0.81 -1.07; In 12: -0.62 0.60 2.47; O 76: 1.69 -1.13 -1.78; O 129: -1.16 2.16 1.20; Zn 50: 2.15 -0.62 1.60; In 10: -0.14 -2.09 -1.79; O 88: -2.35 -0.71 1.55; O 121: 0.37 -1.26 2.67; Zn 49: -1.13 -2.33 1.50; Zn 48: -0.02 3.02 -0.08; Zn 55: -3.09 0.01 -0.15; O 94: -0.35 -3.23 0.02; O 124: 1.45 2.70 -1.15; Ga 37: -1.80 -0.22 -3.03; O 101: 3.70 0.20 0.24; O 161: 2.80 -2.38 0.93", "atoms": [{"line": "O 1s of atom 126", "is": "a hydroxyl's O", "neighbours_(and_how_many_O_each_metal_has)": "Zn at 2.05 Å (5 O), In at 2.21 Å (5 O), In at 2.37 Å (6 O); H at 0.981 Å", "from_the_defect_Å": 0.98, "in_the_perfect_film": "Zn at 1.97 Å (5 O), Zn at 2.02 Å (4 O), In at 2.15 Å (5 O), In at 2.23 Å (6 O)", "moved_from_there_Å": 0.69, "initial-state_shift_in_r²SCAN_eV": 0.74, "of_which_the_change_from_the_perfect_film_eV": 1.0, "shift_with_the_hole_eV": {"r²SCAN": 1.24, "LAK": 1.36, "HSE06": 1.26}}, {"line": "In 3d of atom 12", "is": "the most changed metal within 4 Å", "neighbours": "O at 2.08, 2.12, 2.19, 2.28, 2.37 and 2.37 Å; nearest metal Zn at 3.13 Å", "from_the_defect_Å": 2.61, "in_the_perfect_film": "O at 2.09, 2.10, 2.23, 2.23, 2.30 and 2.42 Å; nearest metal Zn at 3.06 Å", "moved_from_there_Å": 0.13, "initial-state_shift_in_r²SCAN_eV": 0.56, "of_which_the_change_from_the_perfect_film_eV": 0.36, "shift_with_the_hole_eV": {"r²SCAN": 0.46, "LAK": 0.5, "HSE06": 0.5}}], "other_atoms_within_4_Å": {"columns": "the atom (and its neighbours), its distance from the defect in Å, its initial-state shift in r²SCAN, and the change in that from the perfect film, in eV", "rows": ["O 148 (InGaZn) 2.00 -0.16 0.32", "In 3 (5 O) 2.58 -0.12 -0.14", "O 76 (In3) 2.70 -0.05 -0.08", "O 129 (InGaZn) 2.73 0.20 0.19", "Zn 50 (5 O) 2.75 -0.15 0.21", "In 10 (5 O) 2.76 -0.16 0.13", "O 88 (InGaZn2) 2.91 0.41 0.20", "O 121 (In2Zn2) 2.98 -0.10 0.17", "Zn 49 (4 O) 2.99 0.16 0.13", "Zn 48 (4 O) 3.02 0.63 0.20", "Zn 55 (4 O) 3.09 -0.29 0.16", "O 94 (InZn3) 3.25 0.14 0.03", "O 124 (In2Zn, was In2GaZn) 3.28 0.19 -0.42", "Ga 37 (4 O) 3.53 -0.39 0.15", "O 101 (InZn3) 3.71 -0.14 0.05", "O 161 (GaZn3) 3.79 0.41 0.04"]}, "initial-state_shifts_in_r²SCAN_of_the_cell's_95_O_other_than_a_hydroxyl's": {"mean_change_from_the_perfect_film_of_the_9_within_4_Å_eV": 0.06, "greatest_eV": {"here": 1.21, "at_the_same_sites_in_the_perfect_film": 1.26}, "number_over_+0.8_eV": {"here": 3, "at_the_same_sites_in_the_perfect_film": 3}}, "rough_addition_to_the_shifts_beside_the_defect_if_it_were_alone,_with_no_background_or_free_carriers,_as_a_point_charge_in_the_film's_calculated_static_permittivity_eV": 0.31, "mean_seconds_for_one_hole_on_16_vCPUs,_with_the_last_two_starting_from_r²SCAN's_orbitals": {"the start in PBEsol": 336, "r²SCAN": 557, "LAK": 651, "HSE06": 2934}, "run_times": ["r²SCAN ground state, with core levels and field gradients, in VASP, 2 runs (168 to 169 atoms): 542 to 545 s each on 16 vCPUs (Intel Xeon).", "single points with a core hole in r²SCAN, then LAK, then HSE06, in VASP, 2 runs (169 atoms): 3,767 to 5,192 s each on 16 vCPUs (AMD EPYC).", "LAK ground state, with core levels and field gradients, in VASP (169 atoms): 876 s on 16 vCPUs (AMD EPYC).", "HSE06 ground state, with core levels and field gradients, in VASP (169 atoms): 2,090 s on 16 vCPUs (Intel Xeon)."]}